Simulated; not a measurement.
{"material": "Zr(0001) on NbSi₂(0001) (C40 structure)", "family": "metal films on ceramics with which they would react", "design": {"metal": "Zr(0001)", "substrate": "NbSi2(0001)"}, "interface": "Zr(0001) on NbSi₂(0001) (C40 structure)", "metal_structure": "hcp", "model": "A clean film on a clean face, at 0 K. It is strained to a common cell with at least six of its atoms to a layer, and never to a smaller one or a multiple of that, even where the two lattices match, so it usually meets the face at many different sites. The work of adhesion is the work to part them, or twice the metal's surface energy if that is less. The contact angle follows from it by the Young–Dupré equation.", "method": "r²SCAN+rVV10 with PAW at 450 eV, in the DFT code. The learned potential PET-MAD searched for the face's reconstruction and the film's placing, and DFT relaxed the lowest that it found, with the ceramic's lower half held and the film's outer layers rigid. There is no dipole correction. Each material's crystal and surface energy, and an insulator's band edges, were calculated once beforehand, and aren't among this design's timed runs.", "check_against_measurements": {"summary": "This method failed its check. On 45 pairs that would react, changes in the work of adhesion were 1.3 J/m² from those of liquid drops, mostly read at second hand, where 0.45 was allowed and predicting none gives 0.94. Under half of the large changes had the right sign. The drops' works were divided by 0.78, for temperature. A real drop lies on the products of its reaction, while this film lies on the unreacted crystal. The angle was not scored, and the height and any barrier are unchecked.", "properties": {}}, "work_of_adhesion_J_per_m2": 3.9, "work_to_part_J_per_m2": 4.27, "work_to_part_before_sides_relax_J_per_m2": 4.67, "work_to_part_by_PET_MAD_J_per_m2": 3.83, "given_back_as_sides_relax_J_per_m2": {"film": 0.16, "ceramic": 0.24}, "contact_angle_degrees": 0, "metal_surface_energy_J_per_m2": 1.95, "ceramic_surface_energy_mean_of_both_faces_J_per_m2": 2.64, "first_layer_above_highest_ceramic_atom_angstrom": 2.27, "first_layer_to_nearest_ceramic_atom": {"Zr–Nb": {"least_angstrom": 2.8, "mean_angstrom": 3.12, "film_atoms": 9, "film_atoms_near_the_least": 7, "near_means_within_angstrom": 0.35}, "Zr–Si": {"least_angstrom": 2.53, "mean_angstrom": 2.85, "film_atoms": 9, "film_atoms_near_the_least": 8, "near_means_within_angstrom": 0.35}}, "in_the_top_angstrom_of_a_cell_of_the_bare_face": "2 Si and 1 Nb", "area_angstrom2": 79.3, "film_principal_strains": [-0.0138, -0.0138], "angle_as_laid_between_film_shortest_in_plane_bond_and_face_shortest_repeat_degrees": 0.0, "k_mesh": [3, 3, 1], "crystals": ["NbSi₂ is indexed in P6222, with a = 4.783 Å, c = 6.579 Å, as DFT relaxed it. It started from the Crystallography Open Database's entry 1532204, which PET-MAD relaxed first."], "structure_relaxed_by_PET_MAD": {"cell_angstrom": [[9.567, 0.0, 0.0], [-4.783, 8.285, 0.0], [0.0, 0.0, 32.351]], "elements": ["Nb", "Nb", "Nb", "Nb", "Si", "Si", "Si", "Si", "Si", "Si", "Si", "Si", "Nb", "Nb", "Nb", "Nb", "Si", "Si", "Si", "Si", "Si", "Si", "Si", "Si", "Nb", "Nb", "Nb", "Nb", "Si", "Si", "Si", "Si", "Si", "Si", "Si", "Si", "Nb", "Nb", "Nb", "Nb", "Si", "Si", "Si", "Si", "Si", "Si", "Si", "Si", "Nb", "Nb", "Nb", "Nb", "Si", "Si", "Si", "Si", "Si", "Si", "Si", "Si", "Nb", "Nb", "Nb", "Nb", "Si", "Si", "Si", "Si", "Si", "Si", "Si", "Si", "Zr", "Zr", "Zr", "Zr", "Zr", "Zr", "Zr", "Zr", "Zr", "Zr", "Zr", "Zr", "Zr", "Zr", "Zr", "Zr", "Zr", "Zr", "Zr", "Zr", "Zr", "Zr", "Zr", "Zr", "Zr", "Zr", "Zr", "Zr", "Zr", "Zr", "Zr", "Zr", "Zr", "Zr", "Zr", "Zr"], "positions_angstrom": [[1.197, 2.074, 5.577], [-1.195, 6.216, 5.577], [5.98, 2.074, 5.577], [3.588, 6.216, 5.577], [3.56, 0.678, 5.501], [1.168, 4.82, 5.501], [8.343, 0.678, 5.501], [5.952, 4.82, 5.501], [-1.166, 3.471, 5.5], [-3.558, 7.613, 5.5], [3.618, 3.471, 5.5], [1.226, 7.613, 5.5], [-1.196, 2.073, 7.74], [-3.588, 6.215, 7.74], [3.588, 2.073, 7.74], [1.196, 6.215, 7.74], [1.266, 3.479, 7.698], [-1.125, 7.622, 7.698], [6.05, 3.479, 7.698], [3.658, 7.622, 7.698], [1.125, 0.667, 7.698], [-1.267, 4.809, 7.698], [5.908, 0.667, 7.698], [3.516, 4.809, 7.698], [2.392, 0.0, 9.91], [0.0, 4.142, 9.91], [7.175, 0.0, 9.91], [4.783, 4.142, 9.91], [-0.0, 1.315, 9.91], [-2.392, 5.458, 9.91], [4.783, 1.315, 9.91], [2.392, 5.458, 9.91], [2.392, 2.828, 9.91], [0.0, 6.97, 9.91], [7.175, 2.828, 9.91], [4.783, 6.97, 9.91], [1.184, 2.085, 12.119], [-1.185, 6.198, 12.117], [5.981, 2.066, 12.096], [3.584, 6.216, 12.095], [3.643, 0.633, 12.095], [1.239, 4.8, 12.149], [8.424, 0.694, 12.1], [6.045, 4.768, 12.079], [-1.24, 3.481, 12.144], [-3.644, 7.651, 12.089], [3.523, 3.511, 12.077], [1.143, 7.59, 12.098], [-1.196, 2.056, 14.366], [-3.526, 6.187, 14.203], [3.536, 2.095, 14.21], [1.205, 6.226, 14.365], [1.223, 3.496, 14.439], [-1.14, 7.616, 14.308], [6.056, 3.486, 14.298], [3.626, 7.648, 14.217], [1.154, 0.664, 14.304], [-1.214, 4.785, 14.433], [5.947, 0.638, 14.219], [3.525, 4.794, 14.292], [2.401, 0.001, 16.43], [0.002, 4.137, 16.702], [7.174, -0.001, 16.424], [4.785, 4.135, 16.421], [0.004, 1.22, 16.693], [-2.507, 5.595, 16.635], [4.815, 1.374, 16.179], [2.528, 5.606, 16.687], [2.51, 2.691, 16.643], [0.005, 7.042, 16.699], [7.054, 2.679, 16.691], [4.763, 6.894, 16.165], [-1.584, 6.825, 18.966], [1.571, 1.439, 18.97], [4.707, 6.958, 18.695], [0.014, 4.134, 19.491], [8.028, 1.433, 19.054], [1.579, 6.833, 19.054], [6.452, 4.17, 18.954], [4.845, 1.342, 18.739], [3.131, 4.133, 18.958], [0.005, 7.824, 21.597], [3.231, 2.275, 21.588], [-3.196, 7.793, 21.613], [1.67, 5.065, 21.742], [0.031, 2.226, 21.748], [3.22, 7.803, 21.639], [-1.616, 5.068, 21.728], [6.376, 2.291, 21.594], [4.805, 5.079, 21.611], [-1.58, 6.888, 24.282], [1.608, 1.364, 24.282], [4.798, 6.888, 24.282], [0.014, 4.126, 24.282], [7.986, 1.364, 24.282], [1.608, 6.888, 24.282], [6.392, 4.126, 24.282], [4.798, 1.364, 24.282], [3.203, 4.126, 24.282], [0.014, 7.808, 26.851], [3.203, 2.285, 26.851], [-3.175, 7.808, 26.851], [1.608, 5.046, 26.851], [0.014, 2.285, 26.851], [3.203, 7.808, 26.851], [-1.58, 5.046, 26.851], [6.392, 2.285, 26.851], [4.798, 5.046, 26.851]]}, "structure_relaxed_by_DFT": {"cell_angstrom": [[9.567, 0.0, 0.0], [-4.783, 8.285, 0.0], [0.0, 0.0, 32.351]], "elements": ["Nb", "Nb", "Nb", "Nb", "Si", "Si", "Si", "Si", "Si", "Si", "Si", "Si", "Nb", "Nb", "Nb", "Nb", "Si", "Si", "Si", "Si", "Si", "Si", "Si", "Si", "Nb", "Nb", "Nb", "Nb", "Si", "Si", "Si", "Si", "Si", "Si", "Si", "Si", "Nb", "Nb", "Nb", "Nb", "Si", "Si", "Si", "Si", "Si", "Si", "Si", "Si", "Nb", "Nb", "Nb", "Nb", "Si", "Si", "Si", "Si", "Si", "Si", "Si", "Si", "Nb", "Nb", "Nb", "Nb", "Si", "Si", "Si", "Si", "Si", "Si", "Si", "Si", "Zr", "Zr", "Zr", "Zr", "Zr", "Zr", "Zr", "Zr", "Zr", "Zr", "Zr", "Zr", "Zr", "Zr", "Zr", "Zr", "Zr", "Zr", "Zr", "Zr", "Zr", "Zr", "Zr", "Zr", "Zr", "Zr", "Zr", "Zr", "Zr", "Zr", "Zr", "Zr", "Zr", "Zr", "Zr", "Zr"], "positions_angstrom": [[1.197, 2.074, 5.577], [-1.195, 6.216, 5.577], [5.98, 2.074, 5.577], [3.588, 6.216, 5.577], [3.56, 0.678, 5.501], [1.168, 4.82, 5.501], [8.343, 0.678, 5.501], [5.952, 4.82, 5.501], [-1.166, 3.471, 5.5], [-3.558, 7.613, 5.5], [3.618, 3.471, 5.5], [1.226, 7.613, 5.5], [-1.196, 2.073, 7.74], [-3.588, 6.215, 7.74], [3.588, 2.073, 7.74], [1.196, 6.215, 7.74], [1.266, 3.479, 7.698], [-1.125, 7.622, 7.698], [6.05, 3.479, 7.698], [3.658, 7.622, 7.698], [1.125, 0.667, 7.698], [-1.267, 4.809, 7.698], [5.908, 0.667, 7.698], [3.516, 4.809, 7.698], [2.392, 0.0, 9.91], [0.0, 4.142, 9.91], [7.175, 0.0, 9.91], [4.783, 4.142, 9.91], [0.0, 1.315, 9.91], [-2.392, 5.458, 9.91], [4.783, 1.315, 9.91], [2.392, 5.458, 9.91], [2.392, 2.828, 9.91], [0.0, 6.97, 9.91], [7.175, 2.828, 9.91], [4.783, 6.97, 9.91], [1.196, 2.086, 12.121], [-1.195, 6.198, 12.119], [5.983, 2.065, 12.096], [3.587, 6.217, 12.094], [3.645, 0.635, 12.089], [1.234, 4.802, 12.151], [8.425, 0.693, 12.096], [6.04, 4.778, 12.078], [-1.232, 3.483, 12.152], [-3.644, 7.65, 12.088], [3.529, 3.502, 12.08], [1.144, 7.594, 12.101], [-1.197, 2.057, 14.378], [-3.537, 6.194, 14.212], [3.543, 2.088, 14.22], [1.203, 6.228, 14.382], [1.261, 3.493, 14.418], [-1.127, 7.624, 14.304], [6.046, 3.49, 14.293], [3.615, 7.657, 14.225], [1.136, 0.657, 14.3], [-1.256, 4.789, 14.413], [5.942, 0.635, 14.236], [3.528, 4.789, 14.287], [2.394, 0.001, 16.425], [-0.002, 4.144, 16.588], [7.174, 0.0, 16.434], [4.784, 4.143, 16.427], [0.004, 1.258, 16.705], [-2.484, 5.595, 16.638], [4.826, 1.403, 16.226], [2.498, 5.605, 16.703], [2.482, 2.691, 16.642], [-0.006, 6.992, 16.704], [7.097, 2.697, 16.693], [4.74, 6.887, 16.189], [-1.612, 6.853, 18.958], [1.587, 1.424, 18.958], [4.688, 6.972, 18.718], [0.023, 4.127, 19.386], [7.998, 1.418, 19.042], [1.577, 6.859, 19.046], [6.42, 4.173, 18.93], [4.821, 1.341, 18.767], [3.139, 4.13, 18.933], [-0.012, 7.845, 21.583], [3.217, 2.286, 21.567], [-3.234, 7.795, 21.563], [1.649, 5.073, 21.68], [0.012, 2.245, 21.685], [3.23, 7.799, 21.592], [-1.629, 5.076, 21.663], [6.351, 2.299, 21.579], [4.785, 5.112, 21.556], [-1.585, 6.892, 24.241], [1.604, 1.369, 24.241], [4.793, 6.892, 24.241], [0.01, 4.13, 24.241], [7.982, 1.369, 24.241], [1.604, 6.892, 24.241], [6.387, 4.13, 24.241], [4.793, 1.369, 24.241], [3.198, 4.13, 24.241], [0.01, 7.813, 26.81], [3.198, 2.289, 26.81], [-3.18, 7.813, 26.81], [1.604, 5.051, 26.81], [0.01, 2.289, 26.81], [3.198, 7.813, 26.81], [-1.585, 5.051, 26.81], [6.387, 2.289, 26.81], [4.793, 5.051, 26.81]]}, "work_of_adhesion_is_capped": "The calculated work to part is larger than the metal's own work of cohesion, so the work of adhesion is the latter. The work to part is the interface's, and a margin of under about 0.1 J/m² doesn't settle which would break first.", "notes_on_the_results": {"warnings": ["By PET-MAD's energies of known phases, these two would react, by 0.56 eV an atom. This is their contact before any new phase has grown."]}, "run_times": ["search of a film's placings with PET-MAD (108 atoms): 67 s on 16 vCPUs (AMD EPYC).", "r²SCAN+rVV10 relaxation of a slab, 5 runs (36 to 108 atoms): 18 to 859 s each on 16 vCPUs (AMD EPYC, Intel Xeon)."]}